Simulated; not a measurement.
{"formula": "AuInCrTe3", "space_group": "Cmcm", "property": "band gap", "method": {"name": "HSE06, without phonons or spin–orbit coupling", "program": "dft", "known_error": "In our tests HSE06 left no gap in two magnets that are measured to have one of about 1 eV or more."}, "notes": ["The calculation keeps the crystal's symmetry, so it could miss a gap that needs orbitals or charges to order, or atoms to pair.", "The remaining notes are on the crystal's structure and ground state.", "r²SCAN+rVV10 can give a metal moments that are too large, or that the real one lacks, and can choose the wrong order."], "values": {"band_gap_eV": 0.0}, "structure": {"cell": {"a": 4.074, "b": 13.683, "c": 11.232}, "sites": [["Au", "4c", 0, 0.3453, 0.25], ["In", "4c", 0, 0.7038, 0.25], ["Cr", "4a", 0, 0, 0], ["Te", "4c", 0, 0.0394, 0.25], ["Te", "8f", 0, 0.3667, 0.0174]], "relaxed_in": "r²SCAN+rVV10", "starting_structure": "a calculated one from the Open Quantum Materials Database"}, "ground_state": {"method": "r²SCAN+rVV10", "program": "dft", "energy_above_hull_meV_per_atom": 79, "band_gap_eV": 0.0, "band_gap_with_spin_orbit_eV": 0.0, "magnetic_order": "antiferromagnetic"}, "run_times": {"this_property": ["HSE06 single point with band energies, 2 runs (24 atoms, 24 k-points, bands at 10 k-points, spin-polarised): 81 s to 2.7 min each on 32 vCPUs.", "PBEsol+U single point, 2 runs (24 atoms, 6 k-points, spin-polarised): 15 to 22 s each on 4 vCPUs (Intel Xeon).", "PBEsol+U search for the lowest filling of the orbitals (24 atoms, 6 k-points, spin-polarised, light settings): 30 s on 4 vCPUs (Intel Xeon).", "Together these used 2.2 vCPU-hours."]}}